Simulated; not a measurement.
{"formula": "TiPd6Al5", "space_group": "Immm", "property": "relaxed structure and formation energy", "method": {"name": "r²SCAN", "program": "dft", "known_error": "On alloys and other crystals with few anions or none in our tests, it missed measured formation enthalpies by 0.05 eV per atom and volumes by 1.5% on average. Its competing phases and elements may have used any of our builds. Put on one zero, their energies agreed within 0.13 meV per atom in nine of ten, but about one magnetic run in fifty ended in another state."}, "notes": ["A learned potential took the relaxation's first steps, and DFT finished it. No distortion of lower symmetry was looked for, except any that an order of spins or orbitals brings, so the crystal may be unstable against one.", "The hull is built from a list of measured and predicted phases of these elements, in the same method. Most of those were relaxed by a learned potential and then loosely by DFT, which in a few left the potential's cell as it was.", "In our tests the cohesive energies of 22 transition metals missed by 0.4 eV per atom on average, and a compound carries its elements' errors in proportion.", "The states at the Fermi level are averaged over about 0.1 eV.", "A label such as Pd1 counts that element's sites, in the structure's order.", "The formation energy is relative to ω-Ti (lower in r²SCAN than its usual form), fcc Pd (ferromagnetic in r²SCAN, unlike the real metal; the moments lower that metal by about 10 meV per Pd atom) and fcc Al.", "Our list of phases has no other structure of this formula, so none was compared."], "structure": {"cell": {"a": 4.343, "b": 6.14, "c": 13.033}, "sites": [["Ti", "2a", 0, 0, 0], ["Pd", "4h", 0, 0.2489, 0.5], ["Pd", "8l", 0, 0.2519, 0.1676], ["Al", "2d", 0.5, 0, 0.5], ["Al", "4i", 0, 0, 0.3332], ["Al", "4j", 0.5, 0, 0.1652]], "relaxed_in": "r²SCAN", "before_relaxation": {"source": "a calculated one from the Alexandria database", "space_group": "Immm", "cell": {"a": 4.35, "b": 6.257, "c": 13.059}, "sites": [["Ti", "2a", 0, 0, 0], ["Pd", "4h", 0, 0.2464, 0.5], ["Pd", "8l", 0, 0.2525, 0.1677], ["Al", "2d", 0.5, 0, 0.5], ["Al", "4i", 0, 0, 0.3329], ["Al", "4j", 0.5, 0, 0.164]]}}, "values": {"formation_energy_eV_per_atom": -0.831, "energy_above_hull_meV_per_atom": 44, "cohesive_energy_eV_per_atom": 4.77, "band_gap_eV": 0.0, "states_at_fermi_level_per_eV_per_atom": 0.46, "unenhanced_sommerfeld_coefficient_mJ_per_K2_per_mol_of_atoms": 1.07, "density_g_per_cm3": 7.85, "volume_Å3_per_atom": 14.48, "magnetic_order": "none", "dimensions_of_bonding": 3, "is_polar": false, "nearest_neighbours_Å": {"Pd–Al": 2.65, "Ti–Pd": 2.66}, "neighbours": {"Ti": "8 Pd (4 at 2.66 and 4 at 2.68 Å) and 6 Al (4 at 3.06 and 2 at 3.07 Å)", "Pd1": "6 Al (2 at 2.65 and 4 at 2.66 Å), 2 Ti at 2.66 Å and 6 Pd (1 at 3.06 and 5 at 3.08 Å)", "Pd2": "7 Al (3 at 2.65, 2 at 2.66 and 2 at 2.67 Å), 1 Ti at 2.68 Å and 6 Pd at 3.05 to 3.09 Å", "Al1": "8 Pd at 2.66 Å, 2 Ti at 3.07 Å and 4 Al at 3.07 Å", "Al2": "8 Pd (6 at 2.65 and 2 at 2.66 Å) and 6 Al (4 at 3.07 and 2 at 3.08 Å)", "Al3": "8 Pd (2 at 2.65, 2 at 2.66 and 4 at 2.67 Å), 2 Ti at 3.06 Å and 4 Al (2 at 3.07 and 2 at 3.08 Å)"}, "lowest_mixture_of_other_formulas": [{"formula": "PdAl", "space_group": "P2_13", "share_of_atoms": 0.667, "formation_energy_eV_per_atom": -0.926, "structure_is_from": "the Materials Project"}, {"formula": "Pd2TiAl", "space_group": "Fm-3m", "share_of_atoms": 0.333, "formation_energy_eV_per_atom": -0.774, "structure_is_from": "the Materials Project"}], "energy_above_that_mixture_meV_per_atom": 44}, "notes_on_the_results": {"notes": ["No lower state came from starting with parallel or opposed spins."]}, "run_times": {"relaxation_and_ground_state": ["The learned potential PET-MAD, first guess at the structure, which DFT may not use (12 atoms): 11 s on 4 vCPUs (AMD EPYC).", "r²SCAN single point, 7 runs (12 atoms): from 9 s (256 k-points, light settings) to 23 s (192 k-points, spin-polarised, light settings) on 4 vCPUs (AMD EPYC), summing to 1.9 min.", "r²SCAN single point, 5 runs: from 12 s (12 atoms, 540 k-points) to 20 s (24 atoms, 120 k-points, spin-polarised, light settings) on 16 vCPUs (AMD EPYC), summing to 79 s.", "r²SCAN relaxation, 2 runs (12 atoms, 5 steps): 8 s (240 k-points) and 13 s (540 k-points) on 16 vCPUs (AMD EPYC).", "r²SCAN single point with band energies (12 atoms, 243 k-points, bands at 220 k-points): 13 s on 16 vCPUs (AMD EPYC).", "Together these used 39 vCPU-minutes."]}}